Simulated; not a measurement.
{"formula": "CaIn", "space_group": "Cmmm", "property": "electric field gradients and quadrupole couplings", "method": {"name": "r²SCAN", "program": "dft", "known_error": "In our tests on 74 crystals, 83 quadrupole couplings of various elements lay typically 10% from the measured ones, and within 25% four times in five, though small ones can be far off."}, "notes": ["The gradients are for atoms at rest. Vzz is the tensor's principal value of largest size. A coupling is the size of eQVzz/h, for the isotope's tabulated quadrupole moment Q (Stone, IAEA, INDC(NDS)-0833, 2021).", "Spin–orbit coupling is left out, which can move the gradients at and beside In. In our tests it moved some heavy elements' by next to nothing, and Bi's in Bi₂Se₃ by over half."], "caution": "Some of these results are doubtful; see the notes after them.", "structure": {"cell": {"a": 7.418, "b": 8.252, "c": 3.689}, "sites": [["Ca", "4i", 0, 0.2221, 0], ["In", "4h", 0.289, 0, 0.5]], "relaxed_in": "r²SCAN", "starting_structure": "a calculated one from the Alexandria database"}, "values": {"sites": {"Ca": {"Vzz_1e21_V_per_m2": 0.28, "asymmetry": 0.15, "isotope": "43Ca", "quadrupole_coupling_size_MHz": 0.276, "highest_NQR_line_MHz": 0.059}, "In": {"Vzz_1e21_V_per_m2": 4.58, "asymmetry": 0.47, "Vzz_axis": "along c", "isotope": "115In", "quadrupole_coupling_size_MHz": 85.4, "highest_NQR_line_MHz": 14.0}}}, "ground_state": {"method": "r²SCAN", "program": "dft", "energy_above_hull_meV_per_atom": 0, "magnetic_order": "none"}, "notes_on_the_results": {"notes": ["By Löwdin's projections, In's p orbital along the axis of Vzz holds 0.75 electrons, and the two across it 0.83 each on average. These counts move charge from anions to cations, so they compare only between sites with like neighbours, and to about 0.03 electron. In our tests an imbalance of under 0.2 electron followed the gradient poorly.", "At Ca, a coarser mesh of k-points may change the gradient by up to a quarter, or by 0.04 × 10²¹ V/m² where it is small."]}, "run_times": {"this_property": ["r²SCAN single point with electric field gradients, 2 runs (4 atoms): 7 s (3,630 k-points) and 27 s (9,200 k-points) on 16 vCPUs.", "r²SCAN single point (4 atoms, 1,872 k-points): 23 s on 4 vCPUs (AMD EPYC).", "Together these used 11 vCPU-minutes."]}}